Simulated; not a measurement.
{"property": "binding energies and charge levels of a defect pair", "host": "Hf₀.₅Zr₀.₅O₂ in hafnia's polar orthorhombic form, with Hf and Zr in alternate (001) planes", "formula": "HfZrO4", "space_group": "Pc", "defect": "Al on a site of Hf next to Ti on a site of Hf", "symbol": "Al_Hf–Ti_Hf", "method": "The defects' values and the gaps are calculated by DFT, and not measured. The main ones are the hybrid HSE06's, with PBE0's and r²SCAN's beside them where those were obtained. The program is the DFT code, a plane-wave PAW code, at 420 eV, with one mean-value k-point in each supercell. In every functional the cell is held at r²SCAN's lattice, and the host's sites and the distances between them are r²SCAN's. At each charge r²SCAN relaxed many starts in the small cell (sites, bonds made or broken, spins and random moves), and the best of those in the main cell. HSE06 then relaxed the best few at the charges that might be stable, with further starts where a carrier might settle on one atom. PBE0, whose gap is wider, relaxed HSE06's lowest states again. Charged cells have Kumagai and Oba's correction (Phys. Rev. B 89, 195205), by our own code, with the static permittivity. Band edges are the perfect crystal's in the same functional, a hybrid's from a coarse mesh plus r²SCAN's change to a fine one, and they aren't shifted to the measured gap. As a check of the size, r²SCAN's lowest structures were relaxed again in the large cell. There is no spin–orbit coupling, dispersion term or vibrational energy. Each run's spin is collinear and fixed. Open shells with no net spin were tried only on dangling bonds in a covalent crystal, or where some moments had turned over by themselves. Holes on separate anions were mostly tried only with parallel spins, so their net spin is undecided.", "known_error": "Against 60 measured levels of pairs, most of them in Si and none a deep one in an oxide, this method's HSE06 missed by 0.09 eV on average and by at most 0.42, so close levels or spins may be in the wrong order, and 14 of the 60 came out metastable or at or beyond a band's edge. Against 18 measured binding energies HSE06 missed by 0.21 eV on average and by at most 0.74, nearly always binding too strongly. Other functionals' values weren't checked against measurements. Levels in wide-gap oxides and nitrides are probably less sure, since they move with the share of exact exchange. The large cell moved about 95% of r²SCAN's levels and bindings by 0.09 eV or less, though it tends to move a layered host's further. Searching 61 defects again, with three times the random moves, found a lower state in HSE06 for 5 of them, by 0.2 to 0.5 eV, and at 7 of 183 stable charges.", "definitions": "The two parts are nearest neighbours of their kinds of site, and an interstitial lies beside its partner or on an atom beside it. A binding energy is the separate parts' energy less the pair's, so it's positive where they attract. At a fixed charge the parts share it in the cheapest way that their counted states allow, which may leave a hole (h⁺) or an electron (e⁻) to the crystal. At a given Fermi level each has its own stable charge, and electrons come and go at that level. A neutral defect is the lowest of its neutral state and its charged ones with their carriers given to the crystal, at the band's edge or self-trapped. Each charge has the lowest sites, shape and spin that were found for it, so a level may join states on unlike sites. Levels are thermodynamic. Stable charges, structures and unlabelled values are HSE06's. A level at or just beyond an edge is of a localised state, and may lie inside the real gap, above all where HSE06's is too narrow. Another functional's values are for the same charges, from its own valence band, and may lie outside its own gap. They're left out where no such state was obtained in it, or its lowest isn't counted. A state isn't counted if a carrier has over 30% of its weight spread on the far half of the atoms, so shallow, hydrogen-like levels are missing, and such a donor or acceptor shows as charged across the gap. Nor is one in which the host breaks down at an extreme charge, by joining its anions with more holes than the parts bring or by further atoms leaving their sites, though most that have a milder charge's shape do count, as do most pairs with v_O at +2. Such states weren't searched in full. A state's energy is its cell's less the perfect cell's, with its electrons exchanged at the valence band's top and no reservoir for its atoms. Its nearest atoms are in Å from its middle. An atom's moment is the spin in its share of the cell, which can be a neighbour's dangling bond's. A small v is a vacancy.", "notes_with_values_in_HSE06_unless_they_name_another_method": ["At charges of +5 and above the search is much less sure in this polar host. In HSE06, like defects in polar HfO₂ and Hf₀.₅Zr₀.₅O₂ differed there by up to 2 eV.", "Some of these results are doubtful; see the notes after them."], "band_gap_eV": {"HSE06": 5.58, "PBE0": 6.35, "r2SCAN": 4.47}, "binding_energies": {"at_fixed_charge": [{"reaction": "Al_Hf(0) + Ti_Hf(+1) → Al_Hf–Ti_Hf(+1)", "binding_eV": {"HSE06": 0.31, "PBE0": 0.32, "r2SCAN": 0.24, "r2SCAN_in_the_large_cell": 0.25}}, {"reaction": "Al_Hf(0) + Ti_Hf(0) → Al_Hf–Ti_Hf(0)", "binding_eV": {"HSE06": 0.22, "PBE0": 0.22, "r2SCAN": 0.18, "r2SCAN_in_the_large_cell": 0.18}}, {"reaction": "Al_Hf(-1) + Ti_Hf(0) → Al_Hf–Ti_Hf(-1)", "binding_eV": {"HSE06": 0.2, "PBE0": 0.2, "r2SCAN": 0.18, "r2SCAN_in_the_large_cell": 0.19}}, {"reaction": "Al_Hf(-1) + Ti_Hf(-1) → Al_Hf–Ti_Hf(-2)", "binding_eV": {"HSE06": -0.02, "PBE0": -0.03, "r2SCAN": -0.03, "r2SCAN_in_the_large_cell": -0.06}}, {"reaction": "Al_Hf(-1) + Ti_Hf(-2) → Al_Hf–Ti_Hf(-3)", "binding_eV": {"HSE06": -0.15, "PBE0": -0.15, "r2SCAN": -0.15, "r2SCAN_in_the_large_cell": -0.17}}], "by_fermi_level_in_HSE06": [{"fermi_level": "the host's own trapped hole's", "reaction": "Al_Hf(+1) + Ti_Hf(+2) + 2 e⁻ → Al_Hf–Ti_Hf(+1)", "doubt": "Undecided, since in HSE06 it would move by -1.2 eV with the rearranged states that aren't counted.", "binding_eV": {"HSE06": 0.07}}, {"fermi_level": "mid-gap", "reaction": "Al_Hf(-1) + Ti_Hf(0) → Al_Hf–Ti_Hf(-1)", "binding_eV": {"HSE06": 0.2}}, {"fermi_level": "the conduction band's bottom", "reaction": "Al_Hf(-1) + Ti_Hf(-2) → Al_Hf–Ti_Hf(-3)", "binding_eV": {"HSE06": -0.15}}], "between_neutral_defects_in_HSE06": {"binding_eV": {"HSE06": 0.22}, "with_their_carriers_in_the_crystal": []}}, "stable_charges_in_HSE06": [1, 0, -1, -2, -3], "charge_transition_levels": [{"transition": "(+1/0)", "above_valence_band_eV": {"HSE06": 0.63, "PBE0": 1.01, "r2SCAN": 0.01, "r2SCAN_in_the_large_cell": 0.01}, "below_conduction_band_in_HSE06_eV": 4.96}, {"transition": "(0/-1)", "above_valence_band_eV": {"HSE06": 1.06, "PBE0": 1.44, "r2SCAN": 0.39, "r2SCAN_in_the_large_cell": 0.36}, "below_conduction_band_in_HSE06_eV": 4.52}, {"transition": "(-1/-2)", "above_valence_band_eV": {"HSE06": 3.92, "PBE0": 4.31, "r2SCAN": 3.51, "r2SCAN_in_the_large_cell": 3.54}, "below_conduction_band_in_HSE06_eV": 1.66}, {"transition": "(-2/-3)", "above_valence_band_eV": {"HSE06": 5.21, "PBE0": 5.61, "r2SCAN": 4.35, "r2SCAN_in_the_large_cell": 4.34}, "below_conduction_band_in_HSE06_eV": 0.37}], "parts_alone": {"Al_Hf": {"stable_charges_in_HSE06": [1, 0, -1], "charge_transition_levels": [{"transition": "(+1/0)", "above_valence_band_eV": {"HSE06": 0.5, "PBE0": 0.89, "r2SCAN": -0.1}, "below_conduction_band_in_HSE06_eV": 5.08}, {"transition": "(0/-1)", "above_valence_band_eV": {"HSE06": 1.04, "PBE0": 1.42, "r2SCAN": 0.38, "r2SCAN_in_the_large_cell": 0.37}, "below_conduction_band_in_HSE06_eV": 4.54}]}, "Ti_Hf": {"stable_charges_in_HSE06": [2, 1, 0, -1, -2], "charge_transition_levels": [{"transition": "(+2/+1)", "above_valence_band_eV": {"HSE06": 0.42, "PBE0": 0.81, "r2SCAN": -0.24, "r2SCAN_in_the_large_cell": -0.24}, "below_conduction_band_in_HSE06_eV": 5.16}, {"transition": "(+1/0)", "above_valence_band_eV": {"HSE06": 0.53, "PBE0": 0.91, "r2SCAN": -0.06, "r2SCAN_in_the_large_cell": -0.06}, "below_conduction_band_in_HSE06_eV": 5.05}, {"transition": "(0/-1)", "above_valence_band_eV": {"HSE06": 3.7, "PBE0": 4.08, "r2SCAN": 3.3, "r2SCAN_in_the_large_cell": 3.29}, "below_conduction_band_in_HSE06_eV": 1.88}, {"transition": "(-1/-2)", "above_valence_band_eV": {"HSE06": 5.09, "PBE0": 5.48, "r2SCAN": 4.23, "r2SCAN_in_the_large_cell": 4.23}, "below_conduction_band_in_HSE06_eV": 0.5}]}}, "states": [{"method": "HSE06", "charge": 1, "stable_for_fermi_levels_eV": [0.0, 0.63], "net_spin_μB": 2, "structure": "One Ti lies on a 7-fold site of Hf, with 6 O at 1.85 to 2.22 Å. One Al lies 0.33 Å from a 7-fold site of Hf, with 6 O at 1.84 to 2.00 Å. Those two atoms are 3.61 Å apart. Its largest moments, in μB, are 0.83 on O, 0.60 on O and 0.34 on O.", "energy_eV": {"HSE06": 28412.736}, "of_which_Kumagai_Oba_correction_eV": -0.322, "nearest_atoms": ["Ti 1.29 1.26 -0.08", "Al -1.29 -1.26 0.08", "O -1.10 -0.27 -1.46", "O 0.28 2.57 -0.90", "O -0.94 -2.23 1.62", "O 1.70 2.10 1.59", "O -2.74 -0.30 0.95", "O 1.82 -0.02 -1.44", "O -0.12 0.09 0.90", "O 2.89 2.12 -0.85", "O -2.31 -2.71 -0.82", "O 0.16 -2.28 -0.85", "O 2.48 -0.22 1.06", "O -3.23 -0.10 -1.60"], "next_state_found": {"method": "HSE06", "higher_by_eV": {"HSE06": 0.14}, "net_spin_μB": 2, "structure": "One Al lies 0.30 Å from a 7-fold site of Hf, with 6 O at 1.87 to 2.01 Å. One Ti lies on a 7-fold site of Hf, with 6 O at 1.83 to 2.31 Å. Those two atoms are 4.12 Å apart. Its largest moments, in μB, are 0.83 on O, 0.73 on O and 0.26 on O."}}, {"method": "HSE06", "charge": 0, "stable_for_fermi_levels_eV": [0.63, 1.06], "net_spin_μB": 1, "structure": "One Al lies 0.34 Å from a 7-fold site of Hf, with 6 O at 1.88 to 2.02 Å. One Ti lies on a 7-fold site of Hf, with 7 O at 1.83 to 2.71 Å. Those two atoms are 4.05 Å apart. Its largest moments, in μB, are 0.74 on O and 0.23 on O.", "energy_eV": {"HSE06": 28413.363}, "of_which_Kumagai_Oba_correction_eV": 0, "nearest_atoms": ["Al 1.47 -1.39 0.05", "Ti -1.47 1.39 -0.05", "O -2.12 -0.13 -0.86", "O 0.65 -0.04 -0.95", "O -2.73 2.32 1.02", "O 1.77 -0.34 1.63", "O 2.54 -2.64 1.09", "O 0.00 -2.30 0.93", "O -0.88 0.40 1.52", "O -0.45 2.45 -1.36", "O 2.19 -2.62 -1.38", "O 2.89 -0.29 -0.86", "O -0.14 2.72 1.09", "O -3.06 2.42 -1.47", "O -0.54 -2.51 -1.60"], "next_state_found": {"method": "HSE06", "higher_by_eV": {"HSE06": 0.03}, "net_spin_μB": 1, "structure": "One Al lies 0.34 Å from a 7-fold site of Hf, with 6 O at 1.91 to 1.98 Å. One Ti lies on a 7-fold site of Hf, with 6 O at 1.88 to 2.23 Å. Those two atoms are 3.67 Å apart. Its largest moments, in μB, are 0.77 on O and 0.17 on O."}}, {"method": "HSE06", "charge": -1, "stable_for_fermi_levels_eV": [1.06, 3.92], "net_spin_μB": 0, "structure": "One Al lies on a 7-fold site of Hf, with 6 O at 1.89 to 2.14 Å. One Ti lies on a 7-fold site of Hf, with 7 O at 1.87 to 2.69 Å. Those two atoms are 3.75 Å apart.", "energy_eV": {"HSE06": 28414.423}, "of_which_Kumagai_Oba_correction_eV": 0.439, "nearest_atoms": ["Al 1.36 1.29 0.06", "Ti -1.36 -1.29 -0.06", "O -2.32 -2.72 -0.78", "O -0.76 -0.18 -1.45", "O 1.72 2.17 1.69", "O 0.32 2.66 -0.79", "O 2.90 2.20 -0.77", "O 2.00 -0.01 -1.29", "O -0.89 -2.16 1.66", "O -0.07 0.22 1.01", "O 0.27 -2.25 -0.76", "O -2.73 -0.25 1.05", "O 2.50 -0.15 1.17", "O -3.27 -0.03 -1.47"], "next_state_found": {"method": "HSE06", "higher_by_eV": {"HSE06": 0.04}, "net_spin_μB": 0, "structure": "One Al lies 0.30 Å from a 7-fold site of Hf, with 6 O at 1.89 to 2.03 Å. One Ti lies 0.40 Å from a 7-fold site of Hf, with 6 O at 1.84 to 2.33 Å. Those two atoms are 3.49 Å apart."}}, {"method": "HSE06", "charge": -2, "stable_for_fermi_levels_eV": [3.92, 5.21], "net_spin_μB": 1, "structure": "One Al lies on a 7-fold site of Hf, with 6 O at 1.90 to 2.10 Å. One Ti lies on a 7-fold site of Hf, with 6 O at 1.98 to 2.19 Å. Those two atoms are 3.61 Å apart. Its largest moments, in μB, are 0.89 on Ti.", "energy_eV": {"HSE06": 28418.344}, "of_which_Kumagai_Oba_correction_eV": 0.984, "nearest_atoms": ["Al -1.29 1.26 0.00", "Ti 1.29 -1.26 0.00", "O -0.77 0.12 -1.42", "O -0.94 2.15 1.65", "O -2.34 2.68 -0.82", "O 0.25 2.21 -0.80", "O 1.72 -2.22 1.68", "O -2.77 0.22 0.97", "O 2.12 0.08 -1.33", "O 0.25 -2.82 -0.88", "O -0.18 -0.17 1.06", "O 2.91 -2.30 -0.91", "O 2.46 0.16 1.19", "O -3.34 -0.08 -1.58"], "next_state_found": {"method": "HSE06", "higher_by_eV": {"HSE06": 0.13}, "net_spin_μB": 1, "structure": "One Al lies on a 7-fold site of Hf, with 6 O at 1.89 to 2.13 Å. One Ti lies on a 7-fold site of Hf, with 7 O at 1.95 to 2.62 Å. Those two atoms are 3.69 Å apart. Its largest moments, in μB, are 0.90 on Ti."}}, {"method": "HSE06", "charge": -3, "stable_for_fermi_levels_eV": [5.21, 5.58], "net_spin_μB": 2, "structure": "One Al lies on a 7-fold site of Hf, with 6 O at 1.90 to 2.08 Å. One Ti lies on a 7-fold site of Hf, with 7 O at 2.15 to 2.66 Å. Those two atoms are 3.49 Å apart. Its largest moments, in μB, are 1.63 on Ti.", "energy_eV": {"HSE06": 28423.554}, "of_which_Kumagai_Oba_correction_eV": 1.687, "nearest_atoms": ["Al -1.24 1.23 0.03", "Ti 1.24 -1.23 -0.03", "O -0.91 2.16 1.66", "O -0.67 0.04 -1.38", "O -2.29 2.65 -0.79", "O 0.30 2.17 -0.77", "O -0.24 -0.14 1.12", "O -2.77 0.21 0.99", "O 0.24 -2.92 -0.90", "O 1.77 -2.25 1.79", "O 2.31 0.19 -1.39", "O 2.97 -2.33 -0.94", "O 2.47 0.20 1.22", "O -3.28 -0.09 -1.55"]}, {"method": "HSE06", "charge": -4, "stable_for_fermi_levels_eV": null, "net_spin_μB": 1, "structure": "One Al lies on a 7-fold site of Hf, with 6 O at 1.90 to 2.10 Å. One Ti lies on a 7-fold site of Hf, with 7 O at 2.14 to 2.70 Å. Those two atoms are 3.50 Å apart. Its largest moments, in μB, are 1.62 on Ti and -0.37 on Zr. With opposed moments it may be a broken-symmetry stand-in, in which case the true spin state and the gaps to other spins may differ.", "energy_eV": {"HSE06": 28429.438}, "of_which_Kumagai_Oba_correction_eV": 2.439}, {"method": "HSE06", "charge": -5, "stable_for_fermi_levels_eV": null, "net_spin_μB": 2, "structure": "One Al lies on a 7-fold site of Hf, with 6 O at 1.87 to 2.07 Å. One Ti lies 0.58 Å from a 7-fold site of Hf, with 6 O at 2.14 to 2.50 Å and 1 Zr at 2.88 Å. Those two atoms are 3.98 Å apart. Of the host's other atoms, these have drawn together: Zr–O from 3.23 to 2.40 Å. Its largest moments, in μB, are 1.49 on Ti.", "energy_eV": {"HSE06": 28435.306}, "of_which_Kumagai_Oba_correction_eV": 3.344}, {"method": "HSE06", "charge": -6, "stable_for_fermi_levels_eV": null, "net_spin_μB": 1, "structure": "One Al lies on a 7-fold site of Hf, with 6 O at 1.87 to 2.09 Å. One Ti lies 0.55 Å from a 7-fold site of Hf, with 6 O at 2.10 to 2.50 Å. Those two atoms are 3.95 Å apart. Of the host's other atoms, these have drawn together: O–Zr from 3.23 to 2.42 Å, Zr–O from 3.23 to 2.43 Å and O–Hf from 3.45 to 2.73 Å. Its largest moments, in μB, are 1.04 on Ti.", "energy_eV": {"HSE06": 28440.9}, "of_which_Kumagai_Oba_correction_eV": 4.301}, {"method": "HSE06", "charge": -7, "stable_for_fermi_levels_eV": null, "net_spin_μB": 0, "structure": "One Al lies on a 7-fold site of Hf, with 6 O at 1.81 to 2.08 Å. One Ti lies on a 7-fold site of Hf, with 6 O at 1.97 to 2.32 Å and 1 Zr at 2.75 Å. Those two atoms are 3.74 Å apart. Of the host's other atoms, these have drawn together: Zr–O from 3.45 to 2.44 Å, Zr–O from 3.45 to 2.88 Å, Hf–O from 3.28 to 2.73 Å and Zr–Zr from 3.76 to 2.97 Å. Of the host's other atoms, these have drawn apart: Zr–O from 2.15 to 2.80 Å.", "energy_eV": {"HSE06": 28447.34}, "of_which_Kumagai_Oba_correction_eV": 5.518}], "search": {"charges_tried": [-7, -6, -5, -4, -3, -2, -1, 0, 1, 2], "r2SCAN_relaxations_in_the_small_cell": 571, "r2SCAN_relaxations_in_the_main_cell": 92, "HSE06_relaxations": 50}, "host_crystal": {"lattice": "relaxed in r²SCAN", "primitive_cell_Å": ["0.0000 5.0513 0.0000", "-0.0078 0.0000 5.0786", "5.2656 0.0000 -0.0080"], "atoms_Å": ["Hf 0.1747 1.1744 0.0010", "Zr 5.1052 3.8692 2.5347", "Zr 2.4724 1.1821 2.5387", "Hf 2.8075 3.8769 -0.0031", "O 0.6838 2.1651 1.8207", "O 4.5383 2.8609 4.3656", "O 1.9054 2.1904 4.3696", "O 3.3166 2.8862 1.8166", "O 1.2180 4.8622 3.8199", "O 4.0558 0.1906 1.2611", "O 1.4230 4.8608 1.2651", "O 3.8508 0.1891 3.8159"], "static_permittivity_in_r2SCAN_xx_yy_zz": [20.5, 25.8, 24.5], "supercells": {"small": {"atoms": 96, "nearest_image_Å": 10.5}, "main": {"atoms": 144, "nearest_image_Å": 12.5, "matrix": [[-2, 1, -1], [1, -2, -1], [-1, -2, 1]], "k_point": [0.188, 0.187, -0.25]}, "large": {"atoms": 312, "nearest_image_Å": 16}}}, "notes_on_the_results": {"notes_with_values_in_HSE06_unless_they_name_another_method": ["Al_Hf–Ti_Hf(+1) is metastable: in r²SCAN the same atoms are 0.37 eV lower as another defect, which isn't counted and wasn't itself searched. There: One Zr lies on a 7-fold site of Hf, with 7 O at 2.09 to 2.30 Å. One O lies between the sites, with 1 O at 1.49 Å, 1 Al at 1.88 Å and 1 Hf at 2.31 Å. One Al lies 0.45 Å from a 7-fold site of Zr, with 6 O at 1.84 to 2.27 Å. One Ti lies on a 7-fold site of Hf, with 7 O at 1.88 to 2.34 Å. A 3-fold site of O is empty, 4.40 Å from the Zr, 1.02 Å from the O and 2.43 Å from the Al.", "In r²SCAN, at some Fermi levels, the atoms of Al_Hf–Ti_Hf are lower as another defect of charge +1, which isn't counted. There: One Zr lies on a 7-fold site of Hf, with 7 O at 2.09 to 2.30 Å. One O lies between the sites, with 1 O at 1.49 Å, 1 Al at 1.88 Å and 1 Hf at 2.31 Å. One Al lies 0.45 Å from a 7-fold site of Zr, with 6 O at 1.84 to 2.27 Å. One Ti lies on a 7-fold site of Hf, with 7 O at 1.88 to 2.34 Å. A 3-fold site of O is empty, 4.40 Å from the Zr, 1.02 Å from the O and 2.43 Å from the Al.", "Al_Hf–Ti_Hf(+1) has a state in which atoms of the host have joined or left their sites to take the further holes, which isn't counted. It would lie under the less positive charges for a Fermi level below 1.48 eV. The state that is given lies 1.27 eV above it.", "Al_Hf–Ti_Hf(+2) has a state in which atoms of the host have joined or left their sites to take the further holes, which isn't counted. It would lie under the less positive charges for a Fermi level below 1.16 eV.", "As the cell gives it, Al_Hf would also take the charge -5 within 0.5 eV of the conduction band. That isn't counted, as those electrons may be the host's own, and so may those of any level as near to that band.", "Al_Hf(+1) has a state in which atoms of the host have joined or left their sites to take the further holes, which isn't counted. It would lie under the less positive charges for a Fermi level below 1.34 eV. The state that is given lies 1.14 eV above it.", "Al_Hf(+2) has a state in which atoms of the host have joined or left their sites to take the further holes, which isn't counted. It would lie under the less positive charges for a Fermi level below 1.16 eV.", "Ti_Hf(+2) has a state in which atoms of the host have joined or left their sites to take the further holes, which isn't counted. It would lie under the less positive charges for a Fermi level below 1.00 eV. The state that is given lies 1.04 eV above it.", "Ti_Hf(+3) has a state in which atoms of the host have joined or left their sites to take the further holes, which isn't counted. It would lie under the less positive charges for a Fermi level below 0.73 eV.", "In HSE06 the host traps a hole by itself, 0.34 eV from the band's edge, so a further one that a defect holds no more than 0.05 eV deeper isn't counted."]}, "run_times": ["search of many r²SCAN relaxations, four at a time, in the small cell, 12 runs (96 atoms): 1,667 to 5,270 s each on 16 vCPUs (AMD EPYC).", "r²SCAN relaxation, in the main cell, 93 runs: 69 to 852 s each on 8 vCPUs (AMD EPYC, Intel Xeon).", "HSE06 band edges, in the primitive cell (12 atoms): 27 s on 32 vCPUs (AMD EPYC).", "r²SCAN band edges, in the primitive cell, 2 runs (12 atoms): 9 to 48 s each on 32 vCPUs (AMD EPYC).", "HSE06 relaxation, in the main cell, 51 runs: 7 to 40 s each on one H100.", "r²SCAN relaxation, in the large cell: 78 s on 32 vCPUs (AMD EPYC).", "r²SCAN relaxation, in the large cell, 6 runs: 7 to 16 s each on one H100.", "PBE0 relaxation, in the main cell, 7 runs: 6 to 18 s each on one H100.", "PBE0 band edges, in the primitive cell (12 atoms): 24 s on 32 vCPUs (AMD EPYC)."]}